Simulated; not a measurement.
{"formula": "InAl7N8", "space_group": "Cm", "property": "a dopant's or impurity's charge states, levels and formation energy", "of": {"defect": "Ga on Al's site", "site": ["Al", "2a", 0.0872, 0, 0.6678]}, "series": ["Guests on Al's site in InAl7N8 (Cm)", "Ga on Al's site in different crystals"], "results": {"r²SCAN": {"method": {"name": "r²SCAN supercell at one k-point, searched from several starting structures in PBEsol, corrected for its size, and set against HSE06's band edges, with the energies of the states that are stable or nearly so from a larger supercell of 128 atoms", "program": "VASP 6.6.1 for the supercells and the alignment of the band edges, and our DFT code for the host's permittivities, gap in HSE06 and competing phases, with our own scripts for the search, the relaxations and the size correction", "known_error": "As it's run here, against 16 measured levels of s and p elements on a site (12 in Si or Ge), this method was 0.09 eV off on average, or 7% of the gap (34% at worst), where guessing mid-gap is 31% off. That passed our mark. It gave no value for 2 more. The tests of the method as it's run here weren't blind: the calculation, and our rules for which values count, were refined after results on those cases had been seen, though nothing was fitted to them. Formation energies were checked only for 8 interstitial 3d metals in Si, and were 0.43 eV (16%) from measured ones on average, and mostly too low.", "formation_energies": "They are VASP's, all lowered by 0.06 eV, which is our DFT code's difference from it on single points at a charge of 0, each with its own elements. That is because VASP's PAW files here are lighter."}, "values": {"host_band_gap_in_HSE06_eV": 4.53, "stable_charges": [0], "transition_levels": [], "formation_energy_with_fermi_level_at_valence_band_top_eV": {"0": -0.05}, "formation_energy_with_fermi_level_in_mid_gap_eV": -0.05, "growth_for_these_energies": {"chemical_potentials_from_elements_at_0_K_eV": {"Ga": -1.1, "Al": -3.06}, "in_equilibrium_with": ["the phases into which the crystal would decompose, in its place", "elemental In", "solid InN from the Materials Project", "solid GaN from the Materials Project", "solid AlN from the Materials Project"]}}, "bader_charges": {"method": "Bader's partition of r²SCAN's density in our DFT code, on VASP's structures and spins, in units of e. They are usually much smaller than formal charges.", "by_the_cell's_charge": {"0": {"guest": 1.63, "atom_that_it_replaces": 2.49, "nearest_neighbours": [{"element": "N", "count": 4, "mean_charge": -2.23, "in_the_perfect_crystal": -2.44}]}}}, "second_code": {"method": "Our DFT code repeated the stable states in r²SCAN as single points on VASP's structures and spins, with its own PAW files and its own energies of the elements. It then searched each for a lower electronic state, with the spin free and the atoms held. The structures, the band edges, any change in a larger supercell and any hydrogen-like estimate are taken from the first calculation, so those aren't checked.", "formation_energy_from_the_elements_in_mid_gap": {"VASP_eV": 1.96, "dft_eV": 1.9, "difference_as_percent": -2.9}, "search_by_charge": {"0": "It found no state more than 0.05 eV lower."}}}, "HSE06": {"method": {"name": "HSE06 supercell at one k-point, with the atoms relaxed from where r²SCAN left them after a search in PBEsol, and corrected for its size, with r²SCAN's changes of energy in a larger supercell of 128 atoms", "program": "Our DFT code, after the semilocal runs in VASP 6.6.1, with our own scripts for the search, the relaxations and the size correction", "known_error": "As it's run here, against 18 measured levels of s and p elements on a site (13 in Si or Ge), this method was 0.08 eV off on average, or 9% of the gap (36% at worst), and mostly too high, where guessing mid-gap is 32% off. That passed our mark. The tests of the method as it's run here weren't blind: the calculation, and our rules for which values count, were refined after results on those cases had been seen, though nothing was fitted to them."}, "values": {"host_band_gap_eV": 4.54, "stable_charges": [0], "transition_levels": []}}, "DD-RSH-CAM": {"method": {"name": "DD-RSH-CAM supercell at one k-point, with the atoms relaxed from where r²SCAN left them after a search in PBEsol, and corrected for its size, with r²SCAN's changes of energy in a larger supercell of 128 atoms", "program": "Our DFT code, after the semilocal runs in VASP 6.6.1, with our own scripts for the search, the relaxations and the size correction", "known_error": "As it's run here, against 16 measured levels of s and p elements on a site (13 in Si or Ge), this method was 0.10 eV off on average, or 10% of the gap (42% at worst), and mostly too high, where guessing mid-gap is 31% off. That passed our mark. It gave no value for 2 more. The tests of the method as it's run here weren't blind: the calculation, and our rules for which values count, were refined after results on those cases had been seen, though nothing was fitted to them."}, "values": {"host_band_gap_eV": 5.22, "stable_charges": [0], "transition_levels": []}}}, "agreement": "The functionals r²SCAN, HSE06 and DD-RSH-CAM agree that this defect stays neutral, with no donor or acceptor level. These results aren't independent: the hybrids start from r²SCAN's structures and spins, or from each other's, and try no other charge, and r²SCAN takes HSE06's band edges.", "formation_energy_from_the_elements_in_mid_gap": {"about": "The guest comes from its element at 0 K, and any atom that it replaces returns to its own, so no compound limits their chemical potentials. The Fermi level is in the middle of HSE06's gap, and each method has its own lowest charge there. The elements have r²SCAN's structures and magnetic orders in each method, but for weak moments and moves worth under 0.05 eV, and any change that r²SCAN found in a larger supercell is added in each. Unless it's noted otherwise, the r²SCAN and rev-vdW-DF2 values are VASP's, shifted by our DFT code's difference from it on single points in r²SCAN. The HSE06 value comes from the same code and supercells as its levels, with no dispersion forces. The rev-vdW-DF2 value comes from single points in VASP on r²SCAN's structures and spins, at each charge within 0.5 eV of the lowest in r²SCAN. HSE06's and rev-vdW-DF2's formation energies haven't been checked against measurements.", "r²SCAN": {"program": "VASP, shifted towards our DFT code", "charge": 0, "energy_eV": 1.9}, "HSE06": {"program": "our DFT code", "charge": 0, "energy_eV": 1.83, "by_charge_with_fermi_level_at_valence_band_top_eV": {"0": 1.83}}, "rev-vdW-DF2": {"program": "VASP, shifted towards our DFT code", "charge": 0, "energy_eV": 1.92}, "agreement": {"on_the_sign": "they agree", "spread_eV": 0.09, "spread_as_percent_of_the_mean_size": 5}}, "explaining_quantities": {"about": "These are for the first supercell, and the charges that came out stable, except those whose energy is only an estimate. Each functional relaxes from the last one's structure, and stops once it's predicted to gain under 8 meV more (16 in r²SCAN, after its first step), so distances may be a few hundredths of an Å off its own minimum, or still the last one's. One k-point can split bonds that should be equal, by as much as 6% for a soft centre in a narrow gap, and so a splitting of that size doesn't show a real distortion. A guest's move off its site may be false too. Orbitals are Kohn–Sham ones at the supercell's one k-point, which misses the band edges, and count from that functional's own valence-band top with no correction for the cell's charge, so they aren't transition levels. The nearest atoms needn't all be bonded.", "host_band_edges_on_r²SCAN's_structure_with_the_mean_potentials_aligned": {"r²SCAN": {"valence_band_top_eV": 0.0, "conduction_band_bottom_eV": 3.81}, "HSE06": {"valence_band_top_eV": -0.63, "conduction_band_bottom_eV": 3.9}}, "host_static_permittivity_in_r²SCAN_principal_values": [8.3, 8.3, 9.5], "r²SCAN": {"moments_and_shares": "within VASP's atomic spheres", "nearest_atoms_of_the_replaced_atom_Å": {"N": [1.89, 1.92, 1.92, 1.92]}, "by_charge": {"0": {"no_atom_moved_in_this_functional": true, "nearest_atoms_Å": {"N": [1.96, 1.99, 1.99, 1.99]}, "guest_off_its_site_Å": 0.01, "largest_move_of_a_host_atom_Å": 0.07, "the_cell's_moment_μB": 0, "highest_filled_orbital": {"eV": -0.07, "percent_on_the_guest": 1}, "lowest_empty_orbital": {"eV": 4.65, "percent_on_the_guest": 3}}}}, "HSE06": {"moments_and_shares": "Hirshfeld's and Voronoi's, in our DFT code", "nearest_atoms_of_the_replaced_atom_Å": {"N": [1.89, 1.92, 1.92, 1.92]}, "by_charge": {"0": {"nearest_atoms_Å": {"N": [1.94, 1.97, 1.97, 1.97]}, "guest_off_its_site_Å": 0.01, "largest_move_of_a_host_atom_Å": 0.06, "the_cell's_moment_μB": 0, "highest_filled_orbital": {"eV": -0.08, "percent_on_the_guest": 1}, "lowest_empty_orbital": {"eV": 5.45, "percent_on_the_guest": 2}}}}, "DD-RSH-CAM": {"moments_and_shares": "Hirshfeld's and Voronoi's, in our DFT code", "nearest_atoms_of_the_replaced_atom_Å": {"N": [1.89, 1.92, 1.92, 1.92]}, "by_charge": {"0": {"nearest_atoms_Å": {"N": [1.94, 1.97, 1.97, 1.97]}, "guest_off_its_site_Å": 0.01, "largest_move_of_a_host_atom_Å": 0.06, "the_cell's_moment_μB": 0, "highest_filled_orbital": {"eV": -0.08, "percent_on_the_guest": 1}, "lowest_empty_orbital": {"eV": 6.22, "percent_on_the_guest": 2}}}}}, "structure": {"host": {"relaxed_in": "r²SCAN", "relaxed_by": "our DFT code", "cell": {"a": 10.17, "b": 6.315, "c": 7.464, "beta": 132.77}, "sites": [["In", "2a", 0, 0, 0], ["Al", "2a", 0.0872, 0, 0.6678], ["Al", "2a", 0.5008, 0, 0.0076], ["Al", "2a", 0.5767, 0, 0.6676], ["Al", "4b", 0.2497, 0.2528, 0.5039], ["Al", "4b", 0.3373, 0.2498, 0.1753], ["N", "2a", 0.2086, 0, 0.0022], ["N", "2a", 0.277, 0, 0.6695], ["N", "2a", 0.6919, 0, 0.0059], ["N", "2a", 0.7506, 0, 0.6437], ["N", "4b", 0.0273, 0.2674, 0.1858], ["N", "4b", 0.439, 0.2528, 0.5054]], "starting_structure": "an ordered model of a disordered alloy, made by putting other elements into a structure from the Materials Project or the Crystallography Open Database and relaxing it with the learned potential PET-OMat"}, "defect_in_r²SCAN": {"supercell_vectors_Å": [[-5.07, 6.315, 5.478], [5.07, 6.315, -5.478], [-5.1, 6.315, -5.481]], "the_16_nearest_atoms_from_the_guest_by_charge_Å": {"0": [["N", -0.48, 0.0, 1.9], ["N", -0.72, -1.61, -0.91], ["N", -0.72, 1.61, -0.91], ["N", 1.99, 0.0, 0.02], ["Al", 2.49, 1.6, -0.89], ["Al", 2.49, -1.6, -0.89], ["Al", 2.49, 0.0, 1.88], ["Al", -0.05, 1.59, -2.7], ["Al", -0.05, -1.59, -2.7], ["In", -2.59, 0.0, 1.82], ["Al", -0.11, -3.17, 0.0], ["Al", -0.11, 3.17, 0.0], ["Al", -2.62, -1.57, -0.9], ["Al", -2.62, 1.57, -0.9], ["Al", -0.04, 1.58, 2.8], ["Al", -0.04, -1.59, 2.8]]}}}, "notes": {"on all the methods": ["Charges from +2 to −2 were calculated, in a supercell of 64 atoms whose images lie 9.8 Å apart. There, at one mean-value k-point, away from Γ, VASP relaxed 91 defect structures with PBEsol, and then, with r²SCAN, the best at each charge that the defect held. A relaxation stops, often at its first step in the second functional, once it is predicted to gain under 4 meV more in the first or 8 meV in the second (16 after its first step), and that gain is counted. One that runs out of steps may have up to 50 meV left. The size correction (after Kumagai and Oba) uses a static permittivity of 8.3 to 9.5 by axis. Of the structures in PBEsol, 4 began from random distortions on the reported site, at a charge of 0. Where PBEsol left other forms near the best there, the lowest few were relaxed in r²SCAN too. Last, one in PBEsol began from the best structure of a nearby charge. That stage found no clearly lower state that is counted. Each of three sites of Al had its own search through the charges. The numbers here are for the site Al1, on which the defect costs least in r²SCAN, to within 0.1 eV, in mid-gap. Of the five sites that Al has, only three were calculated.", "The levels on the other sites are only for information, and are from r²SCAN's energies in the first supercell, counted from HSE06's valence-band top. On Al5 it costs 0.03 eV more in mid-gap, and has no level in the gap. On Al4 it costs 0.10 eV more in mid-gap, and has no level in the gap.", "An electron that might trap itself beside it wasn't sought.", "Only the nearest neighbours are listed, so longer bonds may be left out.", "An element's sites are numbered in the order in which the structure lists them.", "Every value leaves out spin–orbit coupling, which in r²SCAN hardly changes the host's gap.", "The host was relaxed with its symmetry kept. On a coarser k-mesh that both codes took, VASP's gap with the supercell's PAW files differs from our DFT code's in HSE06 by −0.011 eV (−0.2%), and in DD-RSH-CAM by −0.041 eV (−0.8%). The conduction-band bottom is set by our DFT code's gap, so depths below it from VASP's cells would change by as much against VASP's own.", "DD-RSH-CAM's share of exact exchange comes from the electronic permittivity in r²SCAN, and wasn't made self-consistent. Fitted to the screening in the random-phase approximation on r²SCAN's bands, its inverse range is 1.43 Å⁻¹.", "The search can still miss a lower structure. In 91 settled defects of a random sample, twelve further random starting structures at each charge that they held lowered the least energy at some Fermi level by over 0.1 eV in 11, in r²SCAN's first supercell. The median of those falls was 0.4 eV (17% of the gap), and the largest 1.9 eV. Counting unstable charges too, 27 of 424 states fell by over 0.1 eV. This record's values include no such further random structures.", "To scale any error here, 0.1 eV is 2.2% of this crystal's gap in HSE06. The tests and other runs of ours that the methods' notes cite mostly used earlier builds of the programs."], "on r²SCAN": ["Aligned by the mean electrostatic potential, HSE06's valence-band top lies 0.63 eV below r²SCAN's, and its conduction-band bottom 0.09 eV above r²SCAN's, whose gap is 3.81 eV with the supercell's settings. Unless it is said below, a deep level stays put while those edges move, so its depth changes by that edge's shift.", "With r²SCAN, VASP also relaxed the states that are stable or nearly so in a larger supercell, of 128 atoms whose images lie 12.0 Å apart, and corrected them likewise. That changed their energies by 0.00 eV at 0. The results include those changes, while the structures are the first cell's. Any other charge takes the change of the nearest one that was repeated. Counting from the valence-band top, the first cell alone gave no level in the gap.", "The defect is neutral at every Fermi level, with no level in the gap.", "At a charge of 0, it has 4 N at 1.96 to 1.99 Å, where Al had 4 N at 1.89 to 1.92 Å.", "By these energies the crystal can't form from N₂ at 1000 K and 1 bar (−1.03 eV for N), so, of the growths that its competing phases allow, the one that needs the least of that gas is taken, whether or not it is the best. These energies put the crystal 45 meV per atom above its competing phases of other formulas, so it is taken as level with them, which narrows the chemical potentials' range or fixes them.", "With the Fermi level at the valence-band top, the formation energy is 2.12 eV at a charge of +2 and 10.76 eV at −2. By these runs those charges are never stable, and in a larger cell the defect may not keep them.", "When neutral it costs about nothing, so it mixes freely with the host.", "HSE06 often makes so wide a gap too narrow, by a few tenths of an eV or, in the widest, by over 2 eV, so levels may lie further from one edge or both than is given, and one just inside the true gap may be missed. The edges' error also passes into the formation energies of charged states, and of those with a shallow or localised carrier.", "The chemical potentials rest on energies at 0 K in r²SCAN, by our DFT code, of the elements, the host and any competing phases, each relaxed within its symmetry and searched for lower magnetic states in small cells. Those phases were picked from lists of known and predicted crystals by earlier calculations and learned potentials' estimates, so one may have been missed. Unmeasured cells that seem to be only the host with a little of the guest weren't counted."], "on HSE06": ["Our DFT code then relaxed the perfect cell and three of the defect's structures in HSE06, on the same lattice. The perfect cell's atoms moved by up to 0.01 Å, which gained 0.01 eV, and the defect's structures were given the same moves beforehand. The valence-band top and the gap of 4.54 eV are HSE06's by our DFT code for the crystal's own cell, whose atoms were relaxed likewise, but on a k-mesh and with its symmetry kept. That widened the gap by 0.01 eV.", "At each structure's end our DFT code searched for a lower electronic state, with the net spin free. The atoms were held in that search, so it can miss a state that is lower only once they have moved. For the states that count it found none more than 0.03 eV lower.", "With r²SCAN, VASP also relaxed the states that are stable or nearly so in a larger supercell, of 128 atoms whose images lie 12.0 Å apart, and corrected them likewise. That changed their energies by 0.00 eV at 0. HSE06 wasn't run in that cell, and its energies at those charges are given the same changes. Any other charge takes the change of the nearest one that was repeated.", "The defect is neutral at every Fermi level, with no level found in the gap. No positive state was found to be stable in the gap. No negative state was found to be stable in the gap.", "Counting from the valence-band top, the study from r²SCAN's energies, in HSE06's gap of 4.53 eV on r²SCAN's structure, has no level in the gap.", "At a charge of 0, it has 4 N at 1.94 to 1.97 Å, where Al had 4 N at 1.89 to 1.92 Å.", "The defect's own relaxation in HSE06 gained 0.01 eV at +2, 0.01 eV at 0 and 0.01 eV at −2.", "HSE06 often makes so wide a gap too narrow, by a few tenths of an eV or, in the widest, by over 2 eV, so levels may lie further from one edge or both than is given, and one just inside the true gap may be missed."], "on DD-RSH-CAM": ["Our DFT code then relaxed the perfect cell and three of the defect's structures in DD-RSH-CAM, on the same lattice. The perfect cell's atoms moved by up to 0.01 Å, which gained 0.01 eV, and the defect's structures were given the same moves beforehand. The valence-band top and the gap of 5.22 eV are DD-RSH-CAM's by our DFT code for the crystal's own cell, whose atoms were relaxed likewise, but on a k-mesh and with its symmetry kept. That widened the gap by 0.01 eV. DD-RSH-CAM's share of exact exchange falls from 100% at short range to 22% at long range, which is the inverse of the crystal's electronic permittivity, and is half way between at 0.3 Å.", "At each structure's end our DFT code searched for a lower electronic state, with the net spin free. The atoms were held in that search, so it can miss a state that is lower only once they have moved. For the states that count it found none more than 0.03 eV lower.", "With r²SCAN, VASP also relaxed the states that are stable or nearly so in a larger supercell, of 128 atoms whose images lie 12.0 Å apart, and corrected them likewise. That changed their energies by 0.00 eV at 0. DD-RSH-CAM wasn't run in that cell, and its energies at those charges are given the same changes. Any other charge takes the change of the nearest one that was repeated.", "The defect is neutral at every Fermi level, with no level found in the gap. No positive state was found to be stable in the gap. No negative state was found to be stable in the gap.", "Counting from the valence-band top, the study from r²SCAN's energies, in HSE06's gap of 4.5 eV, has no level in the gap.", "At a charge of 0, it has 4 N at 1.94 to 1.97 Å, where Al had 4 N at 1.89 to 1.92 Å.", "The defect's own relaxation in DD-RSH-CAM gained 0.02 eV at +2, 0.01 eV at 0 and 0.01 eV at −2."]}, "run_times": ["HSE06 single point, with a search for lower states, in our DFT code (64 atoms): 89 s on 8 vCPUs (AMD EPYC).", "HSE06 relaxation, with a search for lower states, in our DFT code, 4 runs (64 atoms): 68 to 316 s each on 8 vCPUs (AMD EPYC, Intel Xeon).", "HSE06 band edges of the host in our DFT code (16 atoms): 20 s on 16 vCPUs (AMD EPYC).", "HSE06 relaxation of the host's own cell in our DFT code (16 atoms): 82 s on 8 vCPUs (Intel Xeon).", "HSE06 band edges of the host in our DFT code (16 atoms): 69 s on 8 vCPUs (Intel Xeon).", "DD-RSH-CAM single point, with a search for lower states, in our DFT code (64 atoms): 201 s on 8 vCPUs (AMD EPYC).", "DD-RSH-CAM relaxation, with a search for lower states, in our DFT code, 4 runs (64 atoms): 85 to 188 s each on 8 vCPUs (AMD EPYC).", "DD-RSH-CAM band edges of the host in our DFT code (16 atoms): 29 s on 16 vCPUs (AMD EPYC).", "DD-RSH-CAM relaxation of the host's own cell in our DFT code (16 atoms): 123 s on 8 vCPUs (Intel Xeon).", "DD-RSH-CAM band edges of the host in our DFT code (16 atoms): 55 s on 8 vCPUs (Intel Xeon).", "HSE06 single point of a reference in our DFT code, 2 runs (1 to 4 atoms): 12 to 38 s each on 8 vCPUs (AMD EPYC).", "r²SCAN single point, with a search for lower states, in our DFT code, 2 runs (64 atoms): 17 to 29 s each on 8 vCPUs (AMD EPYC).", "r²SCAN single point of a reference in our DFT code, 2 runs (1 to 4 atoms): 3 to 4 s each on 8 vCPUs (AMD EPYC)."]}